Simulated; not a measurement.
{"formula": "HgIn4Te3", "space_group": "Pmn2_1", "property": "surface energy and work function", "of": {"face": "(0 1 0)", "termination": "In2Te2, with Te at 1.16 Å beneath it as cut"}, "method": {"name": "r²SCAN+rVV10 on a slab", "program": "dft", "known_error": "In our r²SCAN tests, work functions were 0.2 eV too low on average and up to 0.7 (37 faces of 16 crystals), and five elements' mean surface energies within 21% of measurement; compounds' are untested."}, "notes": ["The surface stress is rough: in our test on one face of a metal, it went from 0.8 to 1.9 N/m with the mesh and the thickness.", "The cut breaks 5.5 In–Te (2.92 Å) bonds per nm², for the two new faces together.", "The slab is bare and stoichiometric. A learned potential (PET-OMat) chose its cut and starting positions, from which r²SCAN+rVV10 relaxed it. A reconstruction may have been missed, and no other thickness was tried.", "The values leave out spin–orbit coupling."], "caution": "Some of these results are doubtful; see the notes after them.", "structure": {"cell": {"a": 9.494, "b": 8.153, "c": 7.705}, "sites": [["Hg", "2a", 0, 0.1673, 0], ["In", "2a", 0, 0.1502, 0.3524], ["In", "2a", 0, 0.8525, 0.8879], ["In", "4b", 0.2309, 0.3263, 0.8864], ["Te", "2a", 0, 0.8119, 0.5053], ["Te", "4b", 0.246, 0.3334, 0.5028]], "relaxed_in": "r²SCAN+rVV10", "starting_structure": "a calculated one from the Alexandria database", "slab": {"atoms": 32, "thickness_A": 16.3, "surface_cell": {"a": 7.7, "b": 9.49, "gamma": 90.0}}}, "values": {"surface_energy_J_per_m2": 0.31, "work_function_eV": 4.48, "tensile_surface_stress_averaged_over_directions_N_per_m": 0.2, "outer_atoms_move_out_from_slab_middle_A": {"In": -0.5, "Te": 0.12}}, "ground_state": {"method": "r²SCAN+rVV10", "program": "dft", "energy_above_hull_meV_per_atom": 115, "magnetic_order": "none"}, "notes_on_the_results": {"notes": ["The slab has a gap of 0.15 eV, at whose middle the Fermi level is taken.", "The atoms of so soft a crystal can stay where the learned potential left them, with forces under the limit, so the outer atoms' moves are unsure.", "Another cut of this face gives 0.34 J/m².", "The remaining notes are on the crystal's structure and ground state.", "The ground state's bands, in r²SCAN+rVV10, touch or overlap only slightly, and that functional can close a real gap."]}, "run_times": {"this_property": ["The learned potential PET-OMat, first guess at the structure, which DFT may not use (16 atoms): 12 s on 4 vCPUs (AMD EPYC).", "The learned potential PET-OMat, screening and relaxations of candidate slabs, 3 runs (at most 112 atoms): from 1.9 min (1 face) to 10 min (13 faces) on 16 vCPUs, summing to 15 min.", "r²SCAN+rVV10 relaxation in a fixed cell, 7 runs (cell with vacuum): from 56 s (32 atoms, 20 k-points, 7 steps) to 14 min (64 atoms, 15 k-points, 18 steps) on 16 vCPUs (AMD EPYC), summing to 28 min.", "r²SCAN+rVV10 single point, 12 runs: from 36 s (16 atoms, 378 k-points) to 6.8 min (64 atoms, 32 k-points, cell with vacuum) on 16 vCPUs, summing to 26 min.", "r²SCAN+rVV10 single point with band energies, 4 runs (bands at 14 k-points, cell with vacuum): from 85 s (32 atoms, 48 k-points) to 6.0 min (64 atoms, 32 k-points) on 16 vCPUs, summing to 12 min.", "Together these used 21 vCPU-hours.", "These runs were for 7 cuts of its faces together."]}}